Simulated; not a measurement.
{"formula": "MgGa2Se4", "space_group": "I-4", "property": "Seebeck coefficient against doping and temperature", "of": {"carriers": "electrons"}, "method": {"name": "Boltzmann equation at a constant relaxation time, on r²SCAN's bands with spin–orbit coupling and without rVV10", "program": "The DFT code and BoltzTraP2 26.3.1", "known_error": "In our only tests with gaps over 1 eV in r²SCAN, on three oxides and TiCoSb, whose gaps reach 2.2 eV, it fell short of all 14 measured coefficients, typically by a third."}, "notes": ["BoltzTraP2 interpolated the bands from 228 k-points that symmetry leaves distinct, and misses further points near the edges by about 1 meV.", "Each mass is that of one parabolic band with as many electrons and the same conductivity or Seebeck coefficient.", "The values without an axis are for grains of all orientations side by side.", "While one sign of carrier conducts, the coefficient depends on how the relaxation time changes with energy, and not on its length. The second set of values has scattering in proportion to the density of states, which in doped crystals missed measurements by more, nearly always falling short, and sometimes had the wrong sign.", "Doping only moves the Fermi level in the static crystal's bands, which is crude at 10²¹ per cm³. Phonon drag and polarons are left out, and whether the crystal can be so doped or so heated isn't calculated.", "The remaining notes are on the crystal's structure and ground state.", "The gap in r²SCAN+rVV10 is typically 20 to 30% too narrow, by our tests."], "caution": "Some of these results are doubtful; see the notes after them.", "structure": {"cell": {"a": 5.719, "c": 10.741}, "sites": [["Mg", "2a", 0, 0, 0], ["Ga", "2b", 0, 0, 0.5], ["Ga", "2c", 0, 0.5, 0.25], ["Se", "8g", 0.2308, 0.2445, 0.6357]], "relaxed_in": "r²SCAN+rVV10", "starting_structure": "a calculated one, made by putting other elements into a structure from the Materials Project or the Crystallography Open Database and relaxing it with the learned potential PET-OMat"}, "values": {"net_doping_per_cm3": [1e+18, 1e+19, 1e+20, 1e+21], "seebeck_coefficient_microvolt_per_K": {"300 K": [-299, -125, -34, null], "600 K": [-391, -203, -73, null], "900 K": [-456, -264, -124, null]}, "seebeck_coefficient_with_scattering_by_density_of_states_microvolt_per_K": {"300 K": [-246, -85, -9, null], "600 K": [-333, -148, -19, null], "900 K": [-386, -195, -38, null]}, "seebeck_coefficient_by_axis_microvolt_per_K": {"a": {"300 K": [-299, -126, -34, null], "600 K": [-392, -204, -74, null], "900 K": [-458, -266, -128, null]}, "c": {"300 K": [-298, -124, -32, null], "600 K": [-389, -200, -68, null], "900 K": [-450, -258, -113, null]}}, "conductivity_over_relaxation_time_1e18_per_ohm_m_s": {"300 K": [0.12, 1.2, 8.9, null], "600 K": [0.11, 1.1, 8.5, null], "900 K": [0.1, 0.97, 7.6, null]}, "conductivity_over_relaxation_time_by_axis_1e18_per_ohm_m_s": {"a": {"300 K": [0.13, 1.3, 9.7, null], "600 K": [0.12, 1.2, 9.3, null], "900 K": [0.11, 1.1, 8.3, null]}, "c": {"300 K": [0.1, 1.0, 7.2, null], "600 K": [0.095, 0.92, 6.9, null], "900 K": [0.083, 0.8, 6.0, null]}}, "fermi_level_above_the_conduction_band_bottom_eV": {"300 K": [-0.02, 0.07, 0.3, null], "600 K": [-0.1, 0.03, 0.28, null], "900 K": [-0.21, -0.02, 0.24, null]}, "conductivity_mass_in_electron_masses": {"300 K": [0.23, 0.24, 0.32, null], "600 K": [0.25, 0.26, 0.33, null], "900 K": [0.28, 0.29, 0.37, null]}, "seebeck_mass_in_electron_masses": {"300 K": [0.22, 0.22, 0.24, null], "600 K": [0.22, 0.23, 0.27, null], "900 K": [0.25, 0.25, 0.34, null]}, "highest_power_factor_over_relaxation_time_1e10_W_per_m_K2_s": {"300 K": 2.2, "600 K": 12, "900 K": 32}, "doping_at_that_power_factor_per_cm3": {"300 K": 3e+20, "600 K": 4e+20, "900 K": 6e+20}, "seebeck_coefficient_at_that_power_factor_microvolt_per_K": {"300 K": -34, "600 K": -76, "900 K": -112}, "with_a_coefficient_of_at_least_100_microvolt_per_K": {"highest_power_factor_over_relaxation_time_1e10_W_per_m_K2_s": {"300 K": 1.9, "600 K": 5.0}, "doping_at_that_power_factor_per_cm3": {"300 K": 8e+18, "600 K": 3e+19}, "seebeck_coefficient_at_that_power_factor_microvolt_per_K": {"300 K": -137, "600 K": -136}}, "gap_of_these_bands_eV": 2.42}, "ground_state": {"method": "r²SCAN+rVV10", "program": "dft", "energy_above_hull_meV_per_atom": 0, "magnetic_order": "none"}, "notes_on_the_results": {"notes": ["The bands have a gap of 2.42 eV, against a gap of 2.54 eV without spin–orbit coupling.", "Within 0.3 eV of their bottom, the conduction bands have minima at Γ (one valley).", "A null Seebeck coefficient at one doping is where the Fermi level would lie over 0.5 eV beyond the gap, which wasn't calculated.", "The highest power factor is sought among the dopings of 10¹⁷ to 10²¹ per cm³ that give the coefficient the carriers' own sign, and leave the Fermi level within 0.5 eV of the gap. At 300, 600 and 900 K it is still rising at one of those limits. At 300 and 600 K its coefficient is under 100 μV/K in size, so the carriers' own conduction of heat would leave a poor thermoelectric.", "The remaining notes are on the crystal's structure and ground state.", "Learned potentials relaxed some other structures of this formula and put them higher, and DFT didn't calculate them, so one may still be lower."]}, "run_times": {"this_property": ["r²SCAN single point, 2 runs (7 atoms): 7 s (4×4×4 k-mesh) and 14 s (245 k-points) on 4 vCPUs (AMD EPYC).", "r²SCAN single point with band energies, 5 runs (7 atoms, 4×4×4 k-mesh): from 8 s (bands at 15 k-points) to 14 s (bands at 62 k-points) on 4 vCPUs (AMD EPYC), summing to 53 s.", "r²SCAN+SOC single point with band energies, 3 runs (7 atoms, 4×4×4 k-mesh): from 16 s (bands at 39 k-points) to 31 s (bands at 123 k-points) on 16 vCPUs (AMD EPYC), summing to 73 s.", "BoltzTraP2, band interpolation and Boltzmann transport (7 atoms, 16 bands, 228 irreducible k-points): 7 s on 4 vCPUs (Intel Xeon).", "BoltzTraP2, band interpolation and search for valleys (7 atoms, 16 bands, 228 irreducible k-points): 3 s on 4 vCPUs (Intel Xeon).", "Together these used 25 vCPU-minutes."]}}